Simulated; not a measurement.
{"formula": "SmMn7O12", "space_group": "Im-3", "property": "relaxed structure and formation energy", "method": {"name": "r²SCAN+U (U = 1.7 eV on Mn)", "program": "our DFT code", "known_error": "On oxides and halides with a U in our tests, it missed measured formation enthalpies by 0.03 eV per atom and volumes by 1% on average. Its competing phases and elements may have used one too. Put on one zero, their energies agreed within 0.13 meV per atom in nine of ten, but about one magnetic run in fifty ended in another state."}, "notes": ["A learned potential took the relaxation's first steps, and DFT finished it. No distortion of lower symmetry was looked for, except any that an order of spins or orbitals brings, so the crystal may be unstable against one.", "The hull is built from a list of measured and predicted phases of these elements, in the same method. Most of those were relaxed by a learned potential and then loosely by DFT, which in a few left the potential's cell as it was.", "The energies of the metals with a U, and of O₂, F₂ and Cl₂, each have a shift that is fitted to measured formation enthalpies.", "The states at the Fermi level are averaged over about 0.1 eV.", "A label such as Mn1 counts that element's sites, in the structure's order.", "Our list of phases has no other structure of this formula, so none was compared.", "Sm is calculated as trivalent, with its 4f electrons held in the core, so their moment and levels are left out. Its PAW file is pslibrary's, regenerated with an added f projector that was set by agreement with VASP.", "r²SCAN+U can choose the wrong magnetic order, or give one to a crystal that really has none."], "caution": "Some of these results are doubtful; see the notes after them.", "structure": {"cell": {"a": 7.451}, "sites": [["Sm", "2a", 0, 0, 0], ["Mn", "6b", 0, 0.5, 0.5], ["Mn", "8c", 0.25, 0.25, 0.25], ["O", "24g", 0, 0.1742, 0.3062]], "relaxed_in": "r²SCAN+U (U = 1.7 eV on Mn)", "before_relaxation": {"source": "a calculated one from the Open Quantum Materials Database", "space_group": "Im-3", "cell": {"a": 7.461}, "sites": [["Sm", "2a", 0, 0, 0], ["Mn", "6b", 0, 0.5, 0.5], ["Mn", "8c", 0.25, 0.25, 0.25], ["O", "24g", 0, 0.175, 0.3054]]}}, "values": {"formation_energy_eV_per_atom": -2.26, "energy_above_hull_meV_per_atom": 27, "band_gap_eV": 0.0, "states_at_fermi_level_per_eV_per_atom": 0.15, "unenhanced_sommerfeld_coefficient_mJ_per_K2_per_mol_of_atoms": 0.35, "density_g_per_cm3": 5.84, "volume_Å3_per_atom": 10.34, "magnetic_order_without_4f_moments": "ferromagnetic", "kind_of_order_is_decided_in_this_method": true, "net_moment_without_4f_moments_μB_per_formula_unit": 28.0, "dimensions_of_bonding": 3, "is_polar": false, "nearest_neighbours_Å": {"Mn–O": 1.94, "Sm–O": 2.62}, "neighbours": {"Sm": "12 O at 2.62 Å [SmO₁₂ icosahedron]", "Mn1": "4 O at 1.94 Å [MnO₄ square, angles 84 to 96°]", "Mn2": "6 O at 1.99 Å [MnO₆ octahedron]", "O": "3 Mn (1 at 1.94 and 2 at 1.99 Å) and 1 Sm at 2.62 Å"}, "shortest_distances_of_other_pairs_Å": {"Sm–Mn": 3.23, "Mn–Mn": 3.23}, "lowest_mixture_of_other_formulas": [{"formula": "SmMn2O5", "space_group": "Pbam", "share_of_atoms": 0.4, "formation_energy_eV_per_atom": -2.653, "structure_is_from": "the Materials Project"}, {"formula": "Mn3O4", "space_group": "I4_1/amd", "share_of_atoms": 0.35, "formation_energy_eV_per_atom": -2.061}, {"formula": "Mn2O3", "space_group": "Pbca", "share_of_atoms": 0.25, "formation_energy_eV_per_atom": -2.018, "structure_is_from": "the Materials Project"}], "energy_above_that_mixture_meV_per_atom": 27}, "notes_on_the_results": {"notes": ["Through its 12 O, Sm shares faces with 8 Mn, and edges with 6 Mn. Through its 4 O, Mn1 shares edges with 2 Sm, and corners with 8 Mn (Mn–O–Mn 110°). Through its 6 O, Mn2 shares faces with 2 Sm, and corners with 12 Mn (Mn–O–Mn 110 to 139°).", "The formation energy is relative to rhombohedral Sm (with weak antiferromagnetic 5d moments in r²SCAN+U; another order or stacking of that metal may lie slightly lower), Mn's fitted energy and O₂'s fitted energy.", "The relaxed crystal is itself among the listed phases, one built by analogy.", "Formation energies here have false steps from one lanthanide to the next. In our tests against measurement, and relative to La₂O₃, the sesquioxides in plain r²SCAN are bound too weakly by 0.4 eV for each Pr, 0.25 for Nd and 0.1 for Sm, and too strongly for Tb to Tm. The steps are smaller in alloys. The energy above the hull mostly cancels these steps. These calculations overstate the lanthanides' contraction.", "The Mn ions lie on a symmetry axis and, by a rough count from the net moment, may have their d level partly filled, and only one Jahn–Teller distortion that alternates from ion to ion was tried, on Mn. So r²SCAN+U could have missed a gap that needs such a distortion, or an order of the orbitals or charges.", "Occupations of the d shells' natural orbitals, out of 1 for each spin, with U = 1.7 eV on Mn: Mn1, majority 1.00, 0.99 × 2, 0.97, 0.58 and minority 0.24, 0.09, 0.08, 0.05 × 2; Mn2, majority 0.99 × 3, 0.75 × 2 and minority 0.19 × 2, 0.08, 0.06 × 2.", "The electrons with a U may settle in several states, and this is the lowest that a search found in this cell.", "The crystal comes out as a metal with its U, which suits insulators: a U favours moments, and an order of charges or orbitals that would open a gap can be missed.", "In r²SCAN+U, opposed spins were also started from a structure in which octahedra of Mn had been given a Jahn–Teller distortion. Of those six starts, the lowest that still had large spins opposed to each other relaxes to a state that is ferrimagnetic, and lies 18 meV per Mn above the ground state. From there, the ground state's own order relaxes to no clearly lower state.", "r²SCAN+U can leave a compound of trivalent Mn without a gap, and in another magnetic order, where the real one is an insulating antiferromagnet."]}, "run_times": {"relaxation_and_ground_state": ["The learned potential PET-OMat, first guess at the structure, which DFT may not use (20 atoms): 7 s on 4 vCPUs (Intel Xeon).", "Our DFT code, r²SCAN+U single point, 15 runs (20 atoms, spin-polarised): from 8 s (3×3×3 k-mesh, light settings) to 33 s (4×4×4 k-mesh) on 4 vCPUs (AMD EPYC), summing to 4.5 min.", "Our DFT code, r²SCAN+U single point, 14 runs (spin-polarised): from 14 s (20 atoms, 8×8×8 k-mesh) to 6.8 min (40 atoms, 108 k-points, light settings) on 16 vCPUs, summing to 16 min.", "Our DFT code, r²SCAN+U search for the lowest filling of the orbitals, 2 runs (20 atoms, 3×3×3 k-mesh, spin-polarised, light settings): 12 s to 2.4 min each on 4 vCPUs (AMD EPYC).", "Our DFT code, r²SCAN+U relaxation, 7 runs (spin-polarised): from 13 s (20 atoms, 6×6×6 k-mesh, 5 steps) to 8.8 min (40 atoms, 5×5×5 k-mesh, 20 steps) on 16 vCPUs, summing to 24 min.", "Our DFT code, r²SCAN+U single point, 2 runs (spin-polarised, light settings): 12 s (20 atoms, 5×5×5 k-mesh) and 24 s (40 atoms, 108 k-points) on 16 vCPUs (AMD EPYC).", "Our DFT code, r²SCAN+U single point with band energies, 2 runs (20 atoms, 8×8×8 k-mesh, spin-polarised): 14 s (bands at 12 k-points) and 22 s (bands at 64 k-points) on 16 vCPUs (AMD EPYC).", "Together these used 11 vCPU-hours."]}}